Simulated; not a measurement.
{"formula": "La2NiCuZn4", "space_group": "Amm2", "property": "optical response and colour of a metal", "method": {"name": "r²SCAN", "program": "dft", "known_error": "In our tests on 21 metals, its reflectance near 633 nm missed the measured one by 4 percentage points in the median, but by 19 to 28 in copper, TiN and AuAl₂, and in an earlier test by 38 in VN."}, "notes": ["The spectrum is that of independent particles, without local fields or spin–orbit coupling. The free electrons' damping isn't calculated, but taken as 0.1 eV. The transitions between bands are smeared by 0.1 eV, and their lifetimes, which would smooth peaks and dips, are left out.", "A reflectance is a flat surface's at normal incidence, and the colour is that of its mirror reflection in daylight. They and ε are means over polarisations. The film is free-standing and has that mean ε, and the sunlight is AM1.5G. The sphere is far smaller than the wavelength, and a value for a range is a mean over photon energy.", "r²SCAN misplaces the f levels of La, so the transitions from or to them are unreliable.", "The lowest plasmon is taken as the first energy at which ε₁ rises through zero with an ε₂ under 2, or under 5 if that zero is sharp. The strongest peak of energy loss can lie far higher. Over 8 eV ε₁ often grazes zero, so the plasmon can be many eV wide, and another zero could have counted. Its energy hasn't been tested against measurement."], "structure": {"cell": {"a": 7.239, "b": 4.229, "c": 9.771}, "sites": [["La", "2a", 0, 0, 0], ["La", "2b", 0.5, 0, 0.118], ["Ni", "2a", 0, 0, 0.2685], ["Cu", "2b", 0.5, 0, 0.8334], ["Zn", "4c", 0.1882, 0, 0.714], ["Zn", "4c", 0.3045, 0, 0.3989]], "relaxed_in": "r²SCAN", "starting_structure": "a calculated one from the Open Quantum Materials Database"}, "values": {"unscreened_plasma_energy_of_free_electrons_eV": 3.39, "least_unscreened_plasma_energy_over_polarisations_eV": 2.65, "polarisation_of_plasmon_and_onset": "along b", "lowest_plasmon_eV": 12.55, "interband_onset_eV": null, "reflectance_percent": {"450 nm": 57, "550 nm": 61, "633 nm": 59, "650 nm": 59}, "permittivity_at_633_nm": {"ε1": -1.5, "ε2": 29}, "interband_ε2": {"0.5 eV": 63, "0.75 eV": 47, "1 eV": 34, "1.25 eV": 28, "1.5 eV": 24, "2 eV": 28, "3 eV": 13, "5 eV": 6.2}, "plasmonic_quality_−ε1/ε2_at_633_nm": 0.05, "colour_CIELAB": {"L*": 82, "a*": -3, "b*": 2, "C*": 4}, "sunlight_absorbed_by_an_opaque_piece_percent": 39, "daylight_through_a_10_nm_film_percent": 18, "width_of_hyperbolic_range_eV": 0.0, "absorption_of_a_small_sphere_in_water_um2_per_um3": {"400 to 700 nm": 15, "700 to 1350 nm": 5.2}, "mean_interband_ε2_from_800_to_2500_nm": 37}, "ground_state": {"method": "r²SCAN", "program": "dft", "energy_above_hull_meV_per_atom": 11, "magnetic_order": "none"}, "notes_on_the_results": {"notes": ["The free electrons' plasma energy is 3.39 eV (3.6 along a, 3.8 along b and 2.6 along c). The plasmon is given for light polarised along b, where the crystal conducts best. With the transitions between bands, the lowest plasmon lies at 12.55 eV, where that polarisation's ε₁ rises through zero and ε₂, with the free electrons' part, is 0.68.", "For light polarised along b, the ε₂ of the transitions between bands is already over 1 at 0.3 eV, the lowest energy that is looked at, so no onset is given. A clear window, in which it stays under 1 just above the plasmon, is looked for only where the plasmon lies under 5 eV.", "At 633 nm, by axis, ε is 2.9 + 22i along a, −3.1 + 19i along b and −4.4 + 45i along c. Depending on the polarisation, it reflects 53% along a, 56% along b and 67% along c, a contrast of 14 points.", "The absorption of a small sphere of it in water has no strong, clear peak between 0.5 and 5 eV, but rises to 84 μm² per μm³ by 5 eV. The sphere's plasmon needs ε₁ near −3.5 and a small ε₂.", "From 0.31 eV to 2.25 eV, ε₁ is negative for one polarisation and positive for another. But to count as hyperbolic it has to be larger in size than ε₂ in both, and no such range is 0.05 eV wide. Within that stretch it comes nearest at 0.92 eV, where ε is −11 + 27i along a, −27 + 43i along b and 14 + 46i along c."]}, "run_times": {"this_property": ["r²SCAN single point with independent-particle optics (8 atoms, 360 k-points, 73 empty bands, k·p interpolation between the k-points): 25 min on 4 vCPUs (AMD EPYC)."]}}